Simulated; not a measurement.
{"formula": "TlPuS2", "space_group": "R-3m", "property": "Bader charges", "method": {"name": "r²SCAN+rVV10, with Bader's analysis of the density", "program": "our DFT code", "known_error": "In our tests on over 100 crystals, our DFT code's and VASP's mean charges of an element differed by 0.01 e in the median, and by about 0.3 e at most, in perchlorates, where our DFT code's match a calculation with all the electrons."}, "notes": ["A Bader charge is not an oxidation state: in a salt it's usually smaller, and in an alloy it also counts how the atoms share the space.", "Our own script averages the atoms' charges, and gives any maximum of the density on a bond between two like atoms of a non-metal or metalloid to those atoms.", "The values leave out spin–orbit coupling.", "The remaining notes are on the crystal's structure and ground state.", "A partly filled 5f shell has several states in r²SCAN, and a calculation can end in one that is up to 0.1 eV per atom above the lowest, with another gap and another ranking of the magnetic orders.", "r²SCAN puts the filled 5f levels of plutonium too high and the empty ones too low, so the real gap may be much wider than r²SCAN's.", "r²SCAN+rVV10 can choose the wrong magnetic order, or give one to a crystal that really has none."], "caution": "The crystal's structure or ground state is in some doubt; see the notes after the results.", "values": {"mean_charges_e": {"Tl": 0.59, "Pu": 1.81, "S": -1.2}, "mean_basin_volumes_Å3": {"Tl": 30.3, "Pu": 20.6, "S": 28.4}}, "structure": {"cell": {"a": 4.114, "c": 22.06}, "sites": [["Tl", "3a", 0, 0, 0], ["Pu", "3b", 0, 0, 0.5], ["S", "6c", 0, 0, 0.2339]], "relaxed_in": "r²SCAN+rVV10", "starting_structure": "a calculated one from the Alexandria database"}, "ground_state": {"method": "r²SCAN+rVV10", "program": "our DFT code", "energy_above_hull_meV_per_atom": 0, "magnetic_order": "antiferromagnetic", "kind_of_order_is_decided_in_this_method": false}, "notes_on_the_results": {"notes": ["The remaining notes are on the crystal's structure and ground state.", "The ground state's moments on plutonium are the spins alone, without the orbital moments that spin–orbit coupling brings. The real moments on plutonium, and their order, may be quite different, or they may vanish.", "The magnetic order is undecided, since the lowest states are too close to rank with confidence.", "A distortion to a lower symmetry strains the crystal by up to 0.8%, which is averaged out in the structure that is given."]}, "run_times": {"this_property": ["Our DFT code, r²SCAN+rVV10 single point with Bader charges (8 atoms, 200 k-points, spin-polarised): 75 s on 16 vCPUs (Intel Xeon)."]}}